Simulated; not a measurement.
{"film": "amorphous In–Ga–Zn oxide (In:Ga:Zn = 1:3:2)", "defect": "one added Cl", "method": "Plane-wave PAW DFT in our DFT code, at the one k-point (¼, ¼, ¼) and at the film's own fixed lattice. r²SCAN found the structures, with the middle of a smooth cutoff at 330 eV in the searches and then at 540 eV. HSE06, DD-PBE0 and HISS are single points at those structures, at 510 eV. DD-PBE0 has 1/ε∞ = 0.294 of exact exchange, by the film's calculated ε∞, and HISS is a double range-separated hybrid. An even number of electrons was relaxed without spin, and then tested for a lower magnetic state in r²SCAN, but not in the hybrids. \"HSE06, relaxed\" is no single point, but has each structure converged again in HSE06. At each charge DFT relaxed starting structures about the site. Where a first round of those gave a form of the wanted sort, with an even number of electrons, a learned potential proposed more. The lowest form of that sort was taken, which needn't be the lowest in the cell. Where hops were searched, it then settled, step by step, into any lower minimum that it reaches with its charge kept, either over less than 0.2 eV or, if that minimum is no hop away, by a way no higher than its lowest hop. The film wasn't annealed about it. Only the ion Cl⁻ was searched, between the film's atoms or in the place of an O that it pushes out. The first starts lay within about 3.5 Å of the chosen O, and were followed wherever they relaxed to. A formation energy has the Fermi level at the same method's conduction edge, counts Cl from ½Cl₂ at rest, and has Kumagai and Oba's correction for a charge's images. A site that has no such form, as one that traps nothing, has no value. Two sites that lead to one form count once. Each quantity is over the sites that have it in all the methods shown, if there are at least four, and a method that lacks over a fifth of its sites isn't shown. Any groups are by the metals about the defect's anion, or for a level or a filling about the O that was taken out.", "film's_making": "The film is modelled by 8 cubic, periodic and stoichiometric cells of 168 atoms, with no surface and no hydrogen of their own. A learned potential cooled each from a melt, at 10 K/ps from 1,900 to 700 K, at no pressure. r²SCAN relaxed the cells to zero pressure, though a cube keeps a shear stress of about 1 GPa, and aged them: it put a vacancy (neutral, and +2) or a proton at each O, or a hydride beside each metal atom, relaxed, undid that and relaxed again, and kept any form that was over 0.04 eV lower with no O–O or metal–metal bond. A wider search can still find lower ones. A sputtered or ALD film isn't made so, and its structure may differ.", "known_errors": {"levels": "At 30 sites of ten such defects in three compositions, r²SCAN's search was repeated with up to twice the starts and other random shakes. Of their 55 forms, 51 kept their energy within 0.05 eV. The other four differed by 0.3 to 0.5 eV (20 to 35% of r²SCAN's mean gap), two each way, so a search can miss a lower form. In cells four times as large, relaxed again in r²SCAN at the lower cutoff and with no new search, 55 formation energies moved by 0.13 eV, and 39 levels by 0.12 (root mean squares; both about 9% of that gap). Those of charged added O, of two holes and of two trapped electrons moved by up to 0.5. At the same structures, 16 r²SCAN levels differed in VASP by 0.04 eV, and 47 formation energies by 0.08 (root mean squares; 3 and 6% of that gap)."}, "lab_check": {"levels": "No energy or level of this defect in an amorphous film was compared with a measurement, so those and their trends with composition are unchecked. In crystals, the enthalpies of making ZnCl₂, GaCl₃ and InCl₃ from their metals' oxides and Cl₂, with O₂ given off, were compared with measured ones, at 298 K and with r²SCAN's harmonic modes. HSE06's were 0.06 eV off for each Cl (a root mean square; 25% of these small enthalpies), within our bar of 0.2 eV, r²SCAN's 28%, DD-PBE0's 24% and HISS's 9%. HSE06's changes between metals were off by 12% of the measured changes, within our bar of 50%. None has dispersion, which would lower these open crystals, so errors may cancel there. HSE06's gap of amorphous InGaZnO₄ is 21% under measured ones, and DD-PBE0's and HISS's are 8 to 9% over."}, "density_g/cm³": 5.48, "sites": "8 in 8 cells, each an O that was chosen at random, apart from its cell's others", "of_which_had_their_hops_searched,_and_so_could_settle_lower": 8, "mean_gap_eV": {"r²SCAN": 1.67, "HSE06": 2.83, "DD-PBE0": 3.97, "HISS": 3.77, "HSE06, relaxed": 2.89}, "the formation energy at charge −1, in eV": {"sites": 8, "mean": {"r²SCAN": -1.09, "HSE06": -0.94, "DD-PBE0": -1.48, "HISS": -1.42, "HSE06, relaxed": -0.98}, "standard_deviation": {"r²SCAN": 0.35, "HSE06": 0.36, "DD-PBE0": 0.37, "HISS": 0.39, "HSE06, relaxed": 0.36}, "least": {"r²SCAN": -1.52, "HSE06": -1.39, "DD-PBE0": -1.91, "HISS": -1.84, "HSE06, relaxed": -1.41}, "most": {"r²SCAN": -0.56, "HSE06": -0.31, "DD-PBE0": -0.82, "HISS": -0.68, "HSE06, relaxed": -0.33}}}